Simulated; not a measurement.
{"formula": "CaCuN", "space_group": "P4_2/mmc", "property": "band gap", "method": {"name": "HSE06, without phonons or spin–orbit coupling, but for the values that name the coupling", "program": "dft", "known_error": "In our tests on 80 compounds of Cu or Ag, HSE06 missed the measured gap by 0.35 eV on average, and was usually too narrow."}, "values": {"band_gap_eV": 1.38, "gap_type": "indirect", "valence_top_at": "R", "conduction_bottom_at": "M", "least_direct_gap_eV": 1.43, "least_direct_gap_at": "M", "band_gap_with_spin_orbit_eV": 1.37}, "structure": {"cell": {"a": 3.667, "c": 6.755}, "sites": [["Ca", "2e", 0, 0, 0.25], ["Cu", "2b", 0.5, 0.5, 0], ["N", "2c", 0, 0.5, 0]], "relaxed_in": "r²SCAN", "starting_structure": "a calculated one from the Alexandria database"}, "ground_state": {"method": "r²SCAN", "program": "dft", "energy_above_hull_meV_per_atom": 0, "band_gap_eV": 0.48, "magnetic_order": "none"}, "notes_on_the_results": {"notes": ["The gap with spin–orbit coupling is HSE06's, less the 0.01 eV that the coupling takes from the gap in r²SCAN on this structure."]}, "run_times": {"this_property": ["HSE06 single point with band energies (6 atoms, 216 k-points, bands at 3 k-points): 14 s on 16 vCPUs (AMD EPYC).", "r²SCAN+SOC single point with band energies (6 atoms, 192 k-points, with a search for the band edges over many further k-points): 6 s on 16 vCPUs (AMD EPYC).", "Together these used 5.3 vCPU-minutes.", "Of these, the runs added for a study of the band edges with spin–orbit coupling (methods run: r²SCAN+SOC) used 96 vCPU-seconds.", "A calculation may also rest on runs that weren't added for it."]}}